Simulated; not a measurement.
{"formula": "BaTaF7", "space_group": "P2_1/c", "property": "Bader charges", "method": {"name": "r²SCAN, with Bader's analysis of the density", "program": "our DFT code", "known_error": "In our tests on over 100 crystals, our DFT code's and VASP's mean charges of an element differed by 0.01 e in the median, and by about 0.3 e at most, in perchlorates, where our DFT code's match a calculation with all the electrons."}, "notes": ["Sites are numbered by element in the order of the structure's list, and are given only where an element's atoms differ by 0.05 e or more.", "A Bader charge is not an oxidation state: in a salt it's usually smaller, and in an alloy it also counts how the atoms share the space.", "Our own script averages the atoms' charges, and gives any maximum of the density on a bond between two like atoms of a non-metal or metalloid to those atoms.", "The values leave out spin–orbit coupling.", "The remaining notes are on the crystal's structure and ground state.", "The gap of a halide in r²SCAN is typically 25 to 35% too narrow, by our tests.", "With spin–orbit coupling a gap in r²SCAN is usually too narrow, so it needn't be nearer the real one than the gap without."], "caution": "The crystal's structure or ground state is in some doubt; see the notes after the results.", "values": {"mean_charges_e": {"Ba": 1.76, "Ta": 3.29, "F": -0.72}, "charges_of_unlike_sites_e": {"F1": -0.7, "F2": -0.71, "F3": -0.71, "F4": -0.84, "F5": -0.68, "F6": -0.71, "F7": -0.71}, "mean_basin_volumes_Å3": {"Ba": 24.5, "Ta": 8.7, "F": 16.4}}, "structure": {"cell": {"a": 4.891, "b": 9.844, "c": 12.999, "beta": 104.97}, "sites": [["Ba", "4e", 0.2462, 0.172, 0.4924], ["Ta", "4e", 0.354, 0.5106, 0.6815], ["F", "4e", 0.08, 0.6521, 0.667], ["F", "4e", 0.0847, 0.0938, 0.079], ["F", "4e", 0.2225, 0.0733, 0.2923], ["F", "4e", 0.2517, 0.5899, 0.0047], ["F", "4e", 0.3963, 0.6342, 0.325], ["F", "4e", 0.3725, 0.1002, 0.7076], ["F", "4e", 0.4921, 0.6076, 0.5781]], "relaxed_in": "r²SCAN", "starting_structure": "a calculated one from the Alexandria database"}, "ground_state": {"method": "r²SCAN", "program": "our DFT code", "energy_above_hull_meV_per_atom": 63, "magnetic_order": "none"}, "notes_on_the_results": {"notes": ["The basins leave out 2% of the cell, where the density is under 0.001 electrons per bohr³.", "The remaining notes are on the crystal's structure and ground state.", "The crystal's relaxation moved far from the starting structure.", "The crystal lies 63 meV per atom above another structure of this formula, one from the Materials Project in space group Pa-3.", "The ground state's band edges weren't searched for again with spin–orbit coupling, so its gap with that may be too wide."]}, "run_times": {"this_property": ["Our DFT code, r²SCAN single point with Bader charges (36 atoms, 72 k-points): 13 s on 16 vCPUs (AMD EPYC)."]}}